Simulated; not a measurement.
{"formula": "In4GeS4", "space_group": "Pa-3", "property": "effective masses", "method": {"name": "r²SCAN without spin–orbit coupling or phonons, as the bare bands' conductivity masses, averaged over each edge's carriers at 300 K", "program": "The DFT code and BoltzTraP2 26.3.1", "known_error": "In our tests against HSE06 with spin–orbit coupling, r²SCAN's mean masses were 8% off for the electrons of 12 semiconductors and 13% off for the holes of nine, which were mostly too light."}, "notes": ["The distance to the next band is the least at one k-point, among the states within 0.1 eV of the edge.", "Spin–orbit coupling on its heavy atoms can change the masses markedly.", "Spin–orbit coupling splits a degenerate valence top, and in our tests on nine cubic crystals made the holes' density-of-states mass 1.8 times lighter.", "The remaining notes are on the crystal's structure and ground state.", "The gap in r²SCAN is typically 20 to 30% too narrow, by our tests."], "values": {"electron_mass_mₑ": 0.18, "electron_density_of_states_mass_mₑ": 0.17, "effective_density_of_conduction_states_at_300_K_per_cm3": 1.7e+18, "conduction_bottom_at": "Γ", "distance_to_the_next_conduction_band_eV": 0.97, "hole_mass_mₑ": 1.3, "hole_density_of_states_mass_mₑ": 2.7, "effective_density_of_valence_states_at_300_K_per_cm3": 1.1e+20, "valence_top_at": "Γ", "distance_to_the_next_valence_band_eV": 0.0}, "structure": {"cell": {"a": 12.304}, "sites": [["In", "8c", 0.2237, 0.2237, 0.2237], ["In", "24d", 0.0355, 0.5603, 0.7256], ["Ge", "8c", 0.1009, 0.1009, 0.1009], ["S", "8c", 0.4234, 0.4234, 0.4234], ["S", "24d", 0.0771, 0.7464, 0.1691]], "relaxed_in": "r²SCAN", "starting_structure": "a measured one from the Crystallography Open Database"}, "ground_state": {"method": "r²SCAN", "program": "dft", "energy_above_hull_meV_per_atom": 0, "magnetic_order": "none"}, "notes_on_the_results": {"notes": ["Three bands meet at the valence top."]}, "run_times": {"this_property": ["r²SCAN single point with band energies, 6 runs (72 atoms, 2×2×2 k-mesh): from 39 s (bands at 6 k-points) to 10 min (bands at 320 k-points) on 16 vCPUs (AMD EPYC), summing to 31 min.", "BoltzTraP2, band interpolation and Boltzmann transport (72 atoms, 13 bands, 282 irreducible k-points): 5 s on 4 vCPUs (AMD EPYC).", "Together these used 8.2 vCPU-hours."]}}